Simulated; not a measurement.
{"formula": "DyAlGe", "space_group": "Cmcm", "property": "orbital make-up of the electronic states", "method": {"name": "r²SCAN, with Löwdin's projections of the states", "program": "our DFT code", "known_error": "In our tests on 61 crystals, our DFT code and VASP agreed within 0.05 eV on a centre and 1 point on a share nine times in ten, but another choice of orbitals often changes a share by 10 to 60% of itself, and typically moves a centre by 0.1 eV, or by 0.3 for an early metal's d and 0.7 for a metal's p."}, "notes": ["Our DFT code projects the states on free atoms' orbitals, made orthogonal by Löwdin's method, and our own script averages over energy, so counts and shares are approximate.", "A shell's centre is the mean energy of the middle 80% of its filled states, over all its element's atoms, and its marks are the means around their 10% and 90% points. Its count includes its share of the bonds, so a formally empty shell has one too.", "Energies are from the Fermi level, and states are counted down to −17 eV. A shell may have gaps between its marks, so its centre is a mean and needn't be a level. Weight in a distant band can pull a mark far out, and the centre too.", "Densities of states are of both spins, and are converged to about 5%, except beside narrow peaks and in dips. Those at the Fermi level are averaged over about 0.1 eV, so beside a steep edge they take in its tail.", "The rest of the states lies in shells that aren't named, such as most elements' outer s, or in no orbital, as between the atoms. Most metals' empty p shells aren't projected on, so their neighbours' counts and shares take in part of that weight.", "The d shell of Dy is wide enough to take in part of the neighbours' states, so its weight in the filled states and at the Fermi level can be too high.", "The remaining notes are on the crystal's structure and ground state.", "Dy is calculated as trivalent, with its 4f electrons held in the core, so their moment and levels are left out. Its PAW file is pslibrary's, regenerated with an added f projector that was set by agreement with VASP."], "caution": "The crystal's structure or ground state is in some doubt; see the notes after the results.", "values": {"filled_shells": {"Dy 5d": {"electrons_per_atom": 2.3, "centre_eV": -2.44, "lower_mark_eV": -7.3, "upper_mark_eV": -0.5}, "Al 3p": {"electrons_per_atom": 2.0, "centre_eV": -3.93, "lower_mark_eV": -9.6, "upper_mark_eV": -1.2}, "Ge 4s": {"electrons_per_atom": 1.3, "centre_eV": -8.78, "lower_mark_eV": -10.6, "upper_mark_eV": -4.0}, "Ge 4p": {"electrons_per_atom": 3.0, "centre_eV": -2.97, "lower_mark_eV": -6.0, "upper_mark_eV": -0.9}}, "states_at_the_fermi_level_per_eV_per_atom": 0.26, "mean_states_per_eV_per_atom_in_ranges_from_the_fermi_level": {"−1.5 to 0 eV": 0.44, "−0.3 to 0 eV": 0.3, "0 to 0.3 eV": 0.22, "0 to 1.5 eV": 0.36}, "shares_at_the_fermi_level_percent": {"Dy 5d": 46, "Ge 4p": 29, "Al 3p": 11, "Ge 4s": 2, "the rest": 11}, "states_at_the_fermi_level_per_eV_per_atom_of_its_element": {"Dy 5d": 0.36, "Al 3p": 0.087, "Ge 4s": 0.017, "Ge 4p": 0.22}}, "structure": {"cell": {"a": 4.031, "b": 10.427, "c": 5.734}, "sites": [["Dy", "4c", 0, 0.3106, 0.25], ["Al", "4a", 0, 0, 0], ["Ge", "4c", 0, 0.6061, 0.25]], "relaxed_in": "r²SCAN", "starting_structure": "a calculated one from the Materials Project"}, "ground_state": {"method": "r²SCAN", "program": "our DFT code", "energy_above_hull_meV_per_atom": 0, "magnetic_order_without_4f_moments": "none"}, "notes_on_the_results": {"notes": ["Within 1.5 eV of the Fermi level the density of states, per eV and atom and averaged over about 0.1 eV, is highest (0.68) at −1.45 eV. Within 1.5 eV of the Fermi level it is lowest (0.21) at +0.45 eV.", "The remaining notes are on the crystal's structure and ground state.", "Learned potentials relaxed some other structures of this formula and put them higher, and DFT didn't calculate them, so one may still be lower."]}, "run_times": {"this_property": ["Our DFT code, r²SCAN single point with density of states (6 atoms, 600 k-points, 3,888-point k-mesh for the density of states): 17 s on 16 vCPUs (AMD EPYC)."]}}